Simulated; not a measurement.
{"step": "CH2C* → CHC* + H*", "face": "Ir(100)", "about": "Part of a network of reactions for the thermal atomic layer deposition of Ir on itself. The slab was cut from the crystal at rev-vdW-DF2's lattice (a = 3.859 Å), and is 7.7 Å thick, with its lowest 60% of atoms held. In rev-vdW-DF2 its surface energy is 22% above that of the lowest face that was tried, (111). In rev-vdW-DF2's tests of this slab with Cl, CO and an adatom, a finer k-mesh than the energies' moved an energy of adsorption by up to 0.009 eV (0.5%), a wider cell (where the site was the same) by 0.02 eV (0.9%), and more held layers by 0.06 eV (3.3%), where the percentages are of those energies' mean size. This face is as it was cut. A real clean Ir(100) takes on a denser, nearly hexagonal top layer, which many adsorbates undo, and which wasn't calculated.", "method": "Plane-wave PAW DFT in our DFT code. rev-vdW-DF2 made the structures and vibrations, from starts that learned potentials proposed, and r²SCAN+rVV10, optB88-vdW and RPBE are single points on those structures. optB88-vdW is close kin to rev-vdW-DF2, so their agreement shows little, and RPBE has no dispersion, so it binds large fragments too weakly. A star marks what is adsorbed. Each fragment is alone in its cell on a clean face, where a film that grows is crowded and rough. Energies are electronic, with no zero-point energy unless they say so. The slab is Ir80, with its lowest 48 atoms held, in a cell of 1.19 nm² by 22.5 Å, with a dipole correction. Its k-mesh is 2×2 shifted for structures and 3×3 shifted for energies, which are extrapolated from a Gaussian smearing of 0.2 eV. Each energy had a search for lower electronic states. rev-vdW-DF2's also tested for a magnet, and the other methods have spin only where it found one. Wavenumbers are with the slab held still, so by the reduced mass the stretch of a bond to one of its atoms is too low, by up to about half where that atom is much the lighter. Reactants and products are each at their lowest found, and apart, from runs that aren't among those timed here. Atoms count as bonded within 1.22 times the sum of their covalent radii plus 0.1 Å, and hollows of different stacking aren't told apart.", "search": "The learned potential PET-MAD began 18 scans and 40 guesses with the bonds half made, and refined the lowest, which it also tried at 24 other places. Another learned potential climbed from 32 copies of the lowest tops. DFT tried 1 of the lowest paths, and a lower one may exist. Moves between sites and conformers are taken to be faster than the step. One calculator jumped between all these structures, which is the likely cause of any warning on its trajectory's energy.", "known_errors": ["Against 15 barriers of small molecules on Ru, Rh, Ir and NiAl, derived from measurements (three are those of functionals that match molecular beams, one of them RPBE), the mean absolute error was 0.41 eV (46% of the mean size) in rev-vdW-DF2, 0.50 (55%) in r²SCAN+rVV10, 0.35 (39%) in optB88-vdW and 0.16 (18%) in RPBE. On average rev-vdW-DF2 put the 7 from the gas 0.56 eV (77%) too low, the 5 splittings on the surface 0.29 eV (31%) too low and the 3 recombinations 0.28 eV (22%) too high. In rev-vdW-DF2, 29 differences between them of over 0.2 eV (0.87 on average) were 58% off, and 86% had the right sign. So rev-vdW-DF2 missed our pass mark (0.2 eV and 25%, with differences under 50% off and 85% right in sign). RPBE met it. Trends between faces are barely tested. No measured case had a halogen, a precursor or a large ligand, or was on Mo or a silicide.", "A random 162 steps were searched again on PET-MAD alone, about three times as hard and from another seed. In rev-vdW-DF2 its top was over 0.1 eV lower (about 14% of a typical barrier) in 24, and that much higher in 11. Only 10 of the lower ones were converged saddles that lead to the products, and those were at most 0.5 eV lower.", "As a test of the program alone, VASP made r²SCAN+rVV10 single points on the same structures for 1099 steps of smaller fragments without spin. Its barriers differed from our DFT code's by a mean 0.004 eV (0.6% of their mean size), and by at most 0.03."], "outcome": "The top is a saddle that was converged on DFT's forces, with a negative curvature along its mode. DFT relaxations from its two sides gave the structures before and after it. Those could stop at 0.05 eV/Å, so either may be a shelf and no true minimum.", "top_above_the_reactants_eV": {"rev-vdW-DF2": 0.41, "r²SCAN+rVV10": 0.37, "optB88-vdW": 0.44, "RPBE": 0.5, "range": "0.13 eV, 30% of their mean size (0.07 eV without RPBE)"}, "reaction_energy_eV": {"rev-vdW-DF2": -0.34, "r²SCAN+rVV10": -0.43, "optB88-vdW": -0.3, "RPBE": -0.23, "range": "0.20 eV, 62% of their mean size (0.13 eV without RPBE)", "signs": "agree"}, "rates": {"about": "By transition-state theory, at kT/h over the highest in free energy of the top and the two sides, with no tunnelling, diffusion or count of equivalent paths. Where two fragments meet, a constant is per site, and is to be multiplied by both coverages. The adsorbate's atoms vibrate harmonically on a rigid slab, with imaginary modes and those under 50 cm⁻¹ raised to that, which understates the entropy of what is loosely bound.", "°C": [200, 300, 400], "forward": {"rev-vdW-DF2_zero_point_change_to_the_top_eV": -0.13, "rev-vdW-DF2_prefactor_over_the_top_at_300_°C_per_s": "4.7e+12", "log10_rate_constant_per_s": {"rev-vdW-DF2": [9.7, 10.2, 10.6], "r²SCAN+rVV10": [10.1, 10.6, 10.9], "optB88-vdW": [9.3, 9.9, 10.4], "RPBE": [8.7, 9.4, 10.0], "range": [1.4, 1.2, 0.9], "range_without_RPBE": [0.8, 0.7, 0.5]}}, "backward": {"rev-vdW-DF2_zero_point_change_to_the_top_eV": 0.01, "rev-vdW-DF2_prefactor_over_the_top_at_300_°C_per_s": "6.5e+12", "log10_rate_constant_per_s": {"rev-vdW-DF2": [4.7, 6.2, 7.2], "r²SCAN+rVV10": [4.1, 5.6, 6.7], "optB88-vdW": [4.8, 6.2, 7.2], "RPBE": [5.0, 6.4, 7.3], "range": [0.9, 0.8, 0.6], "range_without_RPBE": [0.7, 0.6, 0.5]}}}, "in_rev-vdW-DF2": {"apart": {"CH2C*": "C to 4 Ir; C to 1 Ir", "CHC*": "C to 2 Ir (×2)", "H*": "H to 2 Ir"}, "along_the_path": {"before": {"eV_against_the_top_on_the_structures_mesh": -0.37, "parting_C2–H4_Å": 1.09, "bonded": "C to 4 Ir; C to 1 Ir"}, "top": {"eV_against_the_top_on_the_structures_mesh": 0.0, "parting_C2–H4_Å": 1.44, "bonded": "C to 2 Ir (×2); H to 1 Ir"}, "after": {"eV_against_the_top_on_the_structures_mesh": -0.71, "parting_C2–H4_Å": 2.89, "bonded": "C to 2 Ir (×2); H to 2 Ir"}}, "at_the_top": {"bonds_to_the_slab_Å": {"C1–Ir(s)": [1.97, 1.97], "C2–Ir(s)": [2.12, 2.22], "H4–Ir(s)": [1.68]}, "own_bonds_Å": {"C1–C2": 1.43, "C2–H3": 1.1}, "bader_charge_e": -0.39, "bader_charges_e": {"C1": -0.29, "C2": -0.23, "H3": 0.12, "H4": 0.02}, "work_function_eV": {"clean": 5.81, "with_it": 5.43}, "d_band_centre_of_the_bonded_atoms_when_clean_eV": -2.02, "largest_move_of_a_slab_atom_Å": 0.18, "wavenumbers_cm-1": "689i 249 344 452 493 517 634 838 1060 1184 1884 3032", "structure_Å": "C1 0.00 0.00 1.20; C2 -0.05 -1.36 1.64; H3 -0.35 -1.68 2.64; H4 1.24 -1.98 1.80; Ir(s) 1.39 0.86 0.11; Ir(s) -1.37 0.88 0.10; Ir(s) 1.47 -1.96 0.13; Ir(s) -1.37 -1.91 0.07"}}, "run_times": ["a search for a fragment's poses with the learned potential PET-MAD (84 atoms): 176 s on 16 vCPUs (AMD EPYC).", "a search for a step's saddles with the learned potential PET-MAD (84 atoms): 1,117 s on 16 vCPUs (Intel Xeon).", "rev-vdW-DF2 search for a saddle and its ends in our DFT code, with the learned potential PET-MAD choosing the steps (84 atoms): 1,128 s on 16 vCPUs (Intel Xeon).", "rev-vdW-DF2 relaxation of a slab in our DFT code (80 atoms): 58 s on 16 vCPUs (Intel Xeon).", "rev-vdW-DF2 single point on a slab in our DFT code, with a search for lower electronic states, 3 runs (80 to 84 atoms): 42 to 414 s each on 16 vCPUs (AMD EPYC).", "r²SCAN+rVV10 single point on a slab in our DFT code, with a search for lower electronic states, 2 runs (80 to 84 atoms): 184 to 481 s each on 16 vCPUs (AMD EPYC, Intel Xeon).", "optB88-vdW single point on a slab in our DFT code, with a search for lower electronic states, 2 runs (80 to 84 atoms): 60 to 99 s each on 16 vCPUs (AMD EPYC, Intel Xeon).", "RPBE single point on a slab in our DFT code, with a search for lower electronic states, 2 runs (80 to 84 atoms): 69 to 84 s each on 16 vCPUs (AMD EPYC, Intel Xeon).", "searches for saddles and their ends with a learned potential, and not DFT (84 atoms): 10 s on one shared H100.", "rev-vdW-DF2 force constants of an adsorbate by finite differences in our DFT code (84 atoms): 478 s on 16 vCPUs (AMD EPYC)."]}